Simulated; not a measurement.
{"material": "amorphous Ga₂O₃ on monolayer MoSe₂", "family": "amorphous insulators on monolayer channels", "design": {"channel": "MoSe2", "host": "Ga", "guest": null, "share": 0.3, "nitrogen": 0}, "what": "one periodic stack of amorphous Ga₂O₃ and monolayer MoSe₂, with two interfaces", "formula": "Ga58Mo12H8O91Se24", "method": "A stack is periodic, with one perfect trigonal prismatic sheet of 12 formula units between the two faces of a film of the insulator. The film was melted and quenched alone by the learned potential PET-MAD, with every mass set to 25 u, and four hydrogens on each face, which extra anions balance (two H₂O in an oxide). Restraints kept it within 21 Å, the anions apart, and each hydrogen on an anion near its face. That potential, with D3's dispersion, laid the sheet on the film and set the stack's height. Then r²SCAN+rVV10 relaxed its atoms for up to about eight steps at Γ, and r²SCAN at one other k-point lined up the sheet and the film's middle by the potentials at their atoms. The insulator's edges are medians over 6 cells of the glass alone, which PET-MAD quenched and r²SCAN relaxed. They are from PBE0 with 1/ε∞ of exact exchange, in one snapshot of PET-MAD's zero-point and 300 K vibrations. The sheet is cut from the 2H crystal, as r²SCAN+rVV10 relaxes that. Its edges are the free sheet's in HSE06, each moved as spin–orbit coupling moves r²SCAN's. The code is our DFT code, but for the crystal, the spin–orbit shifts and the glass's ε∞, which are VASP's.", "check_against_measurements": {"summary": "This method failed its check, against 20 barriers for holes by photoemission on MoS₂ and WS₂ of one or more layers. A change of insulator was 1.31 eV off (root mean square), where 0.5 was allowed and predicting no change gives 1.28. The values were 1.0 eV off, and the worst, one each of TiO₂ and ZnO, 2.5 eV. Three changes of channel on silica were 0.95 eV off, against 0.57. Six conduction edges by internal photoemission were from 0.4 eV too low to 1.4 eV too high. These figures are from before hydrogen was tethered to the anions in the melt. The channel's gap, which the barrier for electrons subtracts, is unchecked, as are the density, the permittivity and the bonds.", "properties": {}}, "caveats": ["The barriers rest on the dipoles of the film's faces, which the potential and the assumed amount of hydrogen set, and the standard errors leave that out. The potential feels no long-range field, and nothing keeps a film unpolarised. So a stack's barriers are for the film's middle, between faces whose own can differ by 2 eV. An insulator that is grown on a sheet may meet it quite differently, and its screening of the sheet's gap isn't included.", "A stack has a gap if r²SCAN gives it over 0.3 eV at its one k-point. The others are averaged in, and the mean is unsound if they are the majority.", "By our own rule, a cell is partly crystallised if its cations' strongest Bragg peak is over half a perfect crystal's. Glassy ones have 0.15 to 0.4 of it, and some lie between.", "The hybrid's gaps of these glasses can miss those of real films by about 2 eV either way. Silica's is 9.9 eV against a measured 8.9 (Afanas'ev and Stesmans, 2000).", "The quick quench leaves defects in some films, such as molecules of water, or silicon with under four anions."], "this_stack": {"electron_barrier_ev": -0.398, "hole_barrier_ev": 3.285, "r2scan_gap_at_one_k_point_ev": 1.36}, "mean_of_all_stacks": {"electron_barrier_ev": -0.38, "hole_barrier_ev": 3.267, "percent_with_a_gap": 100.0}, "partly_crystallised": false, "strongest_bragg_peak_of_the_cations": 0.2, "closest_pair_across_without_hydrogen": {"atoms": "Se–O", "angstrom": 2.98}, "hydrogens_on_no_anion": 0, "oxygens_with_two_or_more_hydrogens": 0, "quench_ps": 15.6, "structure_from_learned_potential": {"lattice_angstrom": [[11.46, 0.0, 0.0], [-5.73, 9.924, 0.0], [0.0, 0.0, 26.717]], "sites_fractional": [["Mo", 0.1368, 0.6574, 0.0638], ["Se", 0.8029, 0.3247, 0.0027], ["Se", 0.8042, 0.3254, 0.1264], ["Mo", 0.3032, 0.9907, 0.0637], ["Se", 0.9702, 0.6574, 0.0019], ["Se", 0.9704, 0.6585, 0.1258], ["Mo", 0.137, 0.1573, 0.0638], ["Se", 0.8032, 0.8238, 0.0013], ["Se", 0.8037, 0.8244, 0.1255], ["Mo", 0.3035, 0.4907, 0.0642], ["Se", 0.9712, 0.1588, 0.0018], ["Se", 0.9703, 0.1576, 0.1257], ["Mo", 0.4683, 0.822, 0.0642], ["Se", 0.1371, 0.4908, 0.002], ["Se", 0.1367, 0.4912, 0.126], ["Mo", 0.4701, 0.3243, 0.0641], ["Se", 0.1368, 0.9907, 0.0014], ["Se", 0.1365, 0.9903, 0.1255], ["Mo", 0.6365, 0.6575, 0.0638], ["Se", 0.3034, 0.3237, 0.0023], ["Se", 0.3031, 0.3238, 0.126], ["Mo", 0.805, 0.9907, 0.0636], ["Se", 0.4691, 0.6566, 0.0018], ["Se", 0.4701, 0.6566, 0.1259], ["Mo", 0.6366, 0.159, 0.0647], ["Se", 0.3033, 0.8235, 0.0016], ["Se", 0.3021, 0.824, 0.1255], ["Mo", 0.8033, 0.4918, 0.0641], ["Se", 0.4709, 0.158, 0.002], ["Se", 0.4693, 0.1571, 0.1263], ["Mo", 0.9701, 0.8241, 0.0634], ["Se", 0.6363, 0.4908, 0.0021], ["Se", 0.6365, 0.4913, 0.1262], ["Mo", 0.9707, 0.3248, 0.0639], ["Se", 0.6352, 0.9908, 0.0037], ["Se", 0.6379, 0.991, 0.1252], ["Ga", 0.1735, 0.9724, 0.6563], ["O", 0.0343, 0.5783, 0.8347], ["O", 0.4156, 0.4816, 0.6112], ["O", 0.1355, 0.6746, 0.385], ["O", 0.5238, 0.3737, 0.6938], ["O", 0.487, 0.7028, 0.78], ["Ga", 0.0006, 0.7115, 0.4102], ["Ga", 0.877, 0.2089, 0.8673], ["Ga", 0.4062, 0.6875, 0.6999], ["Ga", 0.7265, 0.6863, 0.4519], ["O", 0.1502, 0.7053, 0.5826], ["Ga", 0.7393, 0.9833, 0.3203], ["O", 0.5224, 0.7243, 0.8789], ["O", 0.9262, 0.7784, 0.5608], ["O", 0.0918, 0.4947, 0.4621], ["O", 0.2399, 0.4667, 0.8226], ["O", 0.756, 0.4406, 0.7555], ["Ga", 0.4255, 0.3193, 0.8409], ["O", 0.8315, 0.8977, 0.3157], ["Ga", 0.1131, 0.6222, 0.5169], ["O", 0.4669, 0.7972, 0.421], ["O", 0.7663, 0.1497, 0.7451], ["O", 0.0124, 0.0902, 0.3873], ["O", 0.0992, 0.4427, 0.6367], ["O", 0.6127, 0.3195, 0.295], ["Ga", 0.532, 0.9517, 0.3855], ["O", 0.4799, 0.8719, 0.721], ["O", 0.1514, 0.2992, 0.3186], ["O", 0.1412, 0.2612, 0.5217], ["O", 0.4155, 0.4418, 0.885], ["Ga", 0.4794, 0.2835, 0.3387], ["O", 0.258, 0.2226, 0.8069], ["Ga", 0.9469, 0.9128, 0.3651], ["O", 0.3076, 0.1325, 0.3215], ["O", 0.0331, 0.7158, 0.4798], ["O", 0.5186, 0.4735, 0.8001], ["O", 0.3994, 0.9975, 0.3878], ["Ga", 0.7054, 0.1691, 0.4964], ["O", 0.047, 0.8251, 0.8706], ["O", 0.0792, 0.2513, 0.732], ["O", 0.7672, 0.3284, 0.4649], ["O", 0.0483, 0.015, 0.4939], ["O", 0.4805, 0.2223, 0.5993], ["O", 0.4601, 0.2031, 0.8728], ["O", 0.7527, 0.6869, 0.7441], ["Ga", 0.567, 0.1086, 0.6106], ["O", 0.8552, 0.1359, 0.482], ["Ga", 0.097, 0.4033, 0.7032], ["Ga", 0.2132, 0.1799, 0.4745], ["Ga", 0.3019, 0.8147, 0.6198], ["Ga", 0.4616, 0.1882, 0.7096], ["Ga", 0.4144, 0.4835, 0.4115], ["Ga", 0.2151, 0.2145, 0.3657], ["Ga", 0.4367, 0.0738, 0.8295], ["O", 0.771, 0.945, 0.7095], ["O", 0.8621, 0.5248, 0.4032], ["O", 0.0974, 0.4889, 0.3037], ["O", 0.5456, 0.2794, 0.4047], ["O", 0.3898, 0.379, 0.3522], ["Ga", 0.9311, 0.8179, 0.7301], ["O", 0.0064, 0.9827, 0.7628], ["O", 0.7416, 0.9108, 0.803], ["Ga", 0.6812, 0.9486, 0.5763], ["O", 0.4781, 0.872, 0.216], ["O", 0.5787, 0.1475, 0.6785], ["Ga", 0.8889, 0.1292, 0.4152], ["Ga", 0.6301, 0.4973, 0.7459], ["O", 0.2738, 0.1052, 0.7079], ["Ga", 0.2717, 0.5186, 0.6038], ["O", 0.6075, 0.9715, 0.6336], ["O", 0.8815, 0.7808, 0.4148], ["O", 0.2008, 0.5193, 0.5447], ["O", 0.7287, 0.5517, 0.4927], ["O", 0.7003, 0.7981, 0.5986], ["Ga", 0.8883, 0.8785, 0.6059], ["O", 0.2834, 0.738, 0.4849], ["Ga", 0.9967, 0.3108, 0.3221], ["Ga", 0.1142, 0.7744, 0.8197], ["Ga", 0.516, 0.3842, 0.6231], ["O", 0.7212, 0.0323, 0.3871], ["Ga", 0.6334, 0.8903, 0.8562], ["O", 0.2604, 0.9689, 0.8046], ["O", 0.2577, 0.9576, 0.5077], ["O", 0.5527, 0.6627, 0.6914], ["O", 0.2508, 0.5567, 0.7269], ["Ga", 0.0161, 0.5478, 0.6159], ["O", 0.2676, 0.8183, 0.3005], ["O", 0.5273, 0.1896, 0.7738], ["O", 0.9396, 0.2979, 0.3876], ["O", 0.0033, 0.4475, 0.7499], ["Ga", 0.0706, 0.8718, 0.5147], ["Ga", 0.4127, 0.7957, 0.2763], ["O", 0.9497, 0.6252, 0.2892], ["O", 0.9621, 0.3522, 0.9076], ["O", 0.5168, 0.965, 0.833], ["O", 0.6012, 0.542, 0.4136], ["O", 0.3115, 0.5564, 0.3811], ["Ga", 0.9012, 0.4527, 0.874], ["O", 0.3757, 0.6226, 0.274], ["O", 0.6932, 0.804, 0.4814], ["Ga", 0.3973, 0.9088, 0.5117], ["Ga", 0.5157, 0.7459, 0.4817], ["O", 0.6715, 0.5415, 0.6042], ["O", 0.3994, 0.5607, 0.4748], ["Ga", 0.5833, 0.6406, 0.6253], ["O", 0.878, 0.0267, 0.5799], ["Ga", 0.6494, 0.0199, 0.699], ["Ga", 0.813, 0.587, 0.5537], ["O", 0.5243, 0.0641, 0.4746], ["O", 0.1763, 0.0391, 0.5944], ["O", 0.5553, 0.9189, 0.3175], ["Ga", 0.21, 0.4292, 0.4883], ["O", 0.2389, 0.3307, 0.4339], ["O", 0.92, 0.5619, 0.665], ["Ga", 0.4429, 0.5794, 0.8353], ["Ga", 0.9288, 0.4205, 0.4293], ["O", 0.0804, 0.8646, 0.3576], ["Ga", 0.1067, 0.6539, 0.3145], ["Ga", 0.4283, 0.8323, 0.7863], ["Ga", 0.415, 0.1286, 0.4406], ["Ga", 0.6856, 0.433, 0.4354], ["Ga", 0.275, 0.6708, 0.4195], ["Ga", 0.7192, 0.2667, 0.774], ["O", 0.9225, 0.51, 0.5557], ["O", 0.9801, 0.882, 0.6643], ["Ga", 0.156, 0.554, 0.7935], ["O", 0.3807, 0.2157, 0.5012], ["Ga", 0.6625, 0.7865, 0.7474], ["Ga", 0.8813, 0.0636, 0.7634], ["Ga", 0.9316, 0.5544, 0.7316], ["Ga", 0.1464, 0.293, 0.7971], ["O", 0.4024, 0.9733, 0.5807], ["Ga", 0.9737, 0.1106, 0.5247], ["O", 0.8388, 0.1685, 0.2915], ["O", 0.0159, 0.7306, 0.7565], ["O", 0.5272, 0.8583, 0.5337], ["Ga", 0.1906, 0.0618, 0.7717], ["O", 0.2543, 0.7381, 0.8015], ["O", 0.2514, 0.1135, 0.416], ["O", 0.6988, 0.1367, 0.5627], ["O", 0.7809, 0.2855, 0.838], ["Ga", 0.3312, 0.1015, 0.5574], ["O", 0.3646, 0.6935, 0.632], ["O", 0.2435, 0.8675, 0.6721], ["Ga", 0.2697, 0.4914, 0.3158], ["Ga", 0.2632, 0.9593, 0.3407], ["O", 0.7571, 0.0374, 0.8952], ["O", 0.8067, 0.5273, 0.8986], ["O", 0.9734, 0.1733, 0.8213], ["H", 0.6896, 0.408, 0.3004], ["H", 0.9453, 0.7067, 0.2877], ["H", 0.7735, 0.1977, 0.2858], ["H", 0.4724, 0.8005, 0.1953], ["H", 0.3436, 0.4135, 0.909], ["H", 0.9656, 0.7467, 0.8823], ["H", 0.7144, 0.4585, 0.904], ["H", 0.7214, 0.042, 0.9278]]}, "structure_after_r2scan": {"lattice_angstrom": [[11.46, 0.0, 0.0], [-5.73, 9.924, 0.0], [0.0, 0.0, 26.717]], "sites_fractional": [["Mo", 0.1253, 0.6741, 0.0626], ["Se", 0.792, 0.3413, 0.0008], ["Se", 0.7923, 0.3415, 0.1252], ["Mo", 0.2922, 0.0075, 0.0625], ["Se", 0.9592, 0.6741, 0.0003], ["Se", 0.959, 0.6746, 0.1249], ["Mo", 0.1248, 0.1731, 0.0627], ["Se", 0.7921, 0.8402, 0.9998], ["Se", 0.7922, 0.8408, 0.1246], ["Mo", 0.2914, 0.5073, 0.0629], ["Se", 0.9596, 0.175, 0.0004], ["Se", 0.9586, 0.1736, 0.1249], ["Mo", 0.4572, 0.8394, 0.0627], ["Se", 0.1252, 0.5073, 0.0006], ["Se", 0.125, 0.5076, 0.1252], ["Mo", 0.4587, 0.3403, 0.0628], ["Se", 0.1256, 0.0071, 0.0001], ["Se", 0.1252, 0.0068, 0.1248], ["Mo", 0.6254, 0.6742, 0.0623], ["Se", 0.2914, 0.3404, 0.0009], ["Se", 0.2915, 0.3399, 0.1249], ["Mo", 0.7934, 0.0075, 0.0622], ["Se", 0.4575, 0.6731, 0.0004], ["Se", 0.4587, 0.6729, 0.1246], ["Mo", 0.6251, 0.176, 0.0629], ["Se", 0.2914, 0.8403, 0.0001], ["Se", 0.2911, 0.8405, 0.1248], ["Mo", 0.7924, 0.5079, 0.0628], ["Se", 0.4586, 0.1744, 0.0003], ["Se", 0.4583, 0.174, 0.1253], ["Mo", 0.9588, 0.8406, 0.0624], ["Se", 0.6253, 0.5071, 0.0005], ["Se", 0.6255, 0.5077, 0.1248], ["Mo", 0.9587, 0.3408, 0.0627], ["Se", 0.6239, 0.0078, 0.0018], ["Se", 0.6271, 0.0089, 0.1239], ["Ga", 0.1755, 0.9685, 0.6571], ["O", 0.0352, 0.5747, 0.8336], ["O", 0.4185, 0.4768, 0.6115], ["O", 0.1381, 0.6691, 0.3857], ["O", 0.526, 0.3688, 0.6937], ["O", 0.4875, 0.696, 0.7786], ["Ga", 0.0038, 0.7073, 0.4104], ["Ga", 0.8774, 0.2064, 0.8688], ["Ga", 0.4093, 0.6796, 0.7013], ["Ga", 0.7302, 0.6823, 0.4531], ["O", 0.1545, 0.701, 0.5833], ["Ga", 0.7409, 0.9786, 0.3211], ["O", 0.5214, 0.7196, 0.8771], ["O", 0.9288, 0.7741, 0.5611], ["O", 0.0938, 0.489, 0.463], ["O", 0.2403, 0.4618, 0.8228], ["O", 0.7569, 0.4357, 0.7546], ["Ga", 0.4278, 0.3142, 0.8413], ["O", 0.8344, 0.8941, 0.3177], ["Ga", 0.1155, 0.6171, 0.5176], ["O", 0.4697, 0.7942, 0.4221], ["O", 0.768, 0.1456, 0.7449], ["O", 0.017, 0.0872, 0.3881], ["O", 0.1013, 0.4373, 0.6369], ["O", 0.6187, 0.3151, 0.2977], ["Ga", 0.5353, 0.9482, 0.3863], ["O", 0.483, 0.8665, 0.7205], ["O", 0.155, 0.2957, 0.3198], ["O", 0.1436, 0.2571, 0.5222], ["O", 0.417, 0.4368, 0.8842], ["Ga", 0.4828, 0.28, 0.3395], ["O", 0.2592, 0.2182, 0.8072], ["Ga", 0.9506, 0.9088, 0.3665], ["O", 0.3117, 0.1292, 0.3224], ["O", 0.036, 0.7107, 0.4801], ["O", 0.5182, 0.4672, 0.7994], ["O", 0.4028, 0.9941, 0.3884], ["Ga", 0.7086, 0.1643, 0.4964], ["O", 0.0466, 0.8241, 0.8672], ["O", 0.0749, 0.2424, 0.7336], ["O", 0.7698, 0.3234, 0.4648], ["O", 0.0515, 0.0108, 0.4943], ["O", 0.4848, 0.2188, 0.5987], ["O", 0.4618, 0.1975, 0.8726], ["O", 0.7548, 0.6826, 0.7446], ["Ga", 0.5702, 0.1046, 0.6107], ["O", 0.8592, 0.1325, 0.4822], ["Ga", 0.0972, 0.3952, 0.7035], ["Ga", 0.2167, 0.1765, 0.4752], ["Ga", 0.3061, 0.8104, 0.6209], ["Ga", 0.4631, 0.1836, 0.7099], ["Ga", 0.4182, 0.4803, 0.4123], ["Ga", 0.2191, 0.211, 0.3664], ["Ga", 0.4388, 0.0683, 0.8294], ["O", 0.7742, 0.9407, 0.7095], ["O", 0.8652, 0.5211, 0.4037], ["O", 0.1011, 0.4855, 0.3044], ["O", 0.548, 0.276, 0.4057], ["O", 0.3936, 0.3755, 0.3532], ["Ga", 0.9329, 0.814, 0.7305], ["O", 0.0082, 0.9787, 0.7629], ["O", 0.7421, 0.9079, 0.8028], ["Ga", 0.684, 0.9435, 0.5765], ["O", 0.4798, 0.879, 0.2181], ["O", 0.579, 0.1415, 0.6786], ["Ga", 0.893, 0.1266, 0.4153], ["Ga", 0.6316, 0.4933, 0.746], ["O", 0.2754, 0.1012, 0.7084], ["Ga", 0.2746, 0.5141, 0.6048], ["O", 0.6115, 0.968, 0.6335], ["O", 0.8849, 0.7767, 0.416], ["O", 0.206, 0.5161, 0.5454], ["O", 0.7329, 0.5475, 0.4934], ["O", 0.7035, 0.7935, 0.5987], ["Ga", 0.8913, 0.8747, 0.6063], ["O", 0.2851, 0.7334, 0.4855], ["Ga", 0.0004, 0.3074, 0.3222], ["Ga", 0.1163, 0.769, 0.8187], ["Ga", 0.5185, 0.3796, 0.6233], ["O", 0.7244, 0.0285, 0.3881], ["Ga", 0.6361, 0.8871, 0.8569], ["O", 0.2628, 0.9641, 0.8043], ["O", 0.2593, 0.9516, 0.5085], ["O", 0.5573, 0.658, 0.6912], ["O", 0.253, 0.5455, 0.7266], ["Ga", 0.0201, 0.5441, 0.6164], ["O", 0.2702, 0.8147, 0.3019], ["O", 0.5291, 0.1847, 0.7737], ["O", 0.9435, 0.2948, 0.3878], ["O", 0.0045, 0.4429, 0.7491], ["Ga", 0.0721, 0.8663, 0.5145], ["Ga", 0.4157, 0.7934, 0.2764], ["O", 0.9508, 0.62, 0.2922], ["O", 0.9643, 0.3539, 0.9069], ["O", 0.5179, 0.9596, 0.8326], ["O", 0.6045, 0.5388, 0.4146], ["O", 0.3149, 0.5526, 0.382], ["Ga", 0.8999, 0.4511, 0.8736], ["O", 0.3797, 0.6211, 0.2757], ["O", 0.6974, 0.8013, 0.482], ["Ga", 0.3995, 0.9037, 0.5123], ["Ga", 0.5195, 0.7421, 0.4822], ["O", 0.6747, 0.5363, 0.6041], ["O", 0.4032, 0.5573, 0.4756], ["Ga", 0.587, 0.6356, 0.6253], ["O", 0.8811, 0.0225, 0.5801], ["Ga", 0.6518, 0.0148, 0.6992], ["Ga", 0.8168, 0.5829, 0.5545], ["O", 0.5266, 0.0592, 0.4753], ["O", 0.1801, 0.0369, 0.5954], ["O", 0.5576, 0.9131, 0.3188], ["Ga", 0.2133, 0.4254, 0.489], ["O", 0.2432, 0.3276, 0.4348], ["O", 0.9209, 0.5565, 0.6646], ["Ga", 0.4431, 0.5729, 0.8348], ["Ga", 0.932, 0.4167, 0.4295], ["O", 0.0846, 0.8619, 0.3589], ["Ga", 0.1105, 0.6502, 0.3152], ["Ga", 0.4308, 0.8273, 0.786], ["Ga", 0.4184, 0.1248, 0.4412], ["Ga", 0.6891, 0.4292, 0.4358], ["Ga", 0.2784, 0.6673, 0.4201], ["Ga", 0.7209, 0.2625, 0.7741], ["O", 0.927, 0.5066, 0.556], ["O", 0.9823, 0.8768, 0.6645], ["Ga", 0.1559, 0.5478, 0.7935], ["O", 0.3831, 0.21, 0.5018], ["Ga", 0.6657, 0.7831, 0.7478], ["Ga", 0.8848, 0.0622, 0.7636], ["Ga", 0.9325, 0.5497, 0.7313], ["Ga", 0.1457, 0.2867, 0.7988], ["O", 0.4053, 0.9686, 0.5812], ["Ga", 0.9765, 0.1059, 0.5248], ["O", 0.8431, 0.1631, 0.2925], ["O", 0.0185, 0.7262, 0.7552], ["O", 0.5294, 0.853, 0.5343], ["Ga", 0.192, 0.0571, 0.7726], ["O", 0.2553, 0.7324, 0.7984], ["O", 0.2549, 0.1102, 0.4168], ["O", 0.7012, 0.1319, 0.5626], ["O", 0.782, 0.282, 0.8378], ["Ga", 0.3335, 0.0956, 0.5581], ["O", 0.3671, 0.6881, 0.6332], ["O", 0.2469, 0.8644, 0.6725], ["Ga", 0.2732, 0.4878, 0.3167], ["Ga", 0.2666, 0.9556, 0.3413], ["O", 0.755, 0.0349, 0.8958], ["O", 0.8117, 0.5373, 0.8915], ["O", 0.973, 0.1689, 0.8227], ["H", 0.6924, 0.4068, 0.2996], ["H", 0.949, 0.701, 0.2845], ["H", 0.7802, 0.192, 0.2821], ["H", 0.4761, 0.8138, 0.1944], ["H", 0.3529, 0.4114, 0.9114], ["H", 0.9654, 0.7475, 0.8801], ["H", 0.7306, 0.4839, 0.9105], ["H", 0.7159, 0.0392, 0.9279]]}, "definitions": "The barrier for holes is the channel's valence edge less the insulator's, and that for electrons is the insulator's conduction edge less the channel's. By our own rule, the glass's valence edge passes over one filled level for every 20 anions, which in oxides usually puts it 0.2 to 0.7 eV under the highest, and with nitrogen can put it further. Its conduction edge passes over up to as many empty levels that are spread over fewer than ten atoms.", "run_times": ["r²SCAN and HSE06 on the channel in our DFT code, 2 runs (3 to 12 atoms): 10 to 58 s each on 16 vCPUs (AMD EPYC).", "melt, quench and vibrations of the glass with PET-MAD, 6 runs (125 atoms): 2,142 to 2,286 s each on 4 vCPUs (AMD EPYC).", "r²SCAN relaxation of the glass in our DFT code, 6 runs (125 atoms): 135 to 645 s each on 16 vCPUs (AMD EPYC, Intel Xeon).", "levels of the glass in our DFT code, once with HSE06 and twice with dielectric-dependent PBE0, 6 runs (125 atoms): 434 to 827 s each on 16 vCPUs (AMD EPYC).", "melt and quench of the film with PET-MAD, 16 runs (157 atoms): 2,646 to 3,785 s each on 4 vCPUs (AMD EPYC).", "relaxation of the sheet on the film with PET-MAD and D3, 16 runs (193 atoms): 427 to 853 s each on 4 vCPUs (AMD EPYC, Intel Xeon).", "r²SCAN+rVV10 relaxation of the stack in our DFT code, 15 runs (193 atoms): 81 to 171 s each on 16 vCPUs (AMD EPYC, Intel Xeon).", "r²SCAN+rVV10 relaxation of the stack in our DFT code, with no result as it stopped with an error, 2 runs: 254 to 719 s each on 16 vCPUs (AMD EPYC, Intel Xeon)."]}